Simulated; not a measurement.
{"formula": "Ge2SbS3", "space_group": "P2_1/m", "property": "surface energy and work function", "of": {"face": "(1 0 0)", "terminations": ["S, with Sb at 0.62 Å beneath it as cut", "S, with Ge at 1.31 Å beneath it as cut"]}, "method": {"name": "r²SCAN+rVV10 on a slab", "program": "dft", "known_error": "In our r²SCAN tests, work functions were 0.2 eV too low on average and up to 0.7 (37 faces of 16 crystals), and five elements' mean surface energies within 21% of measurement; compounds' are untested."}, "notes": ["The surface stress is rough: in our test on one face of a metal, it went from 0.8 to 1.9 N/m with the mesh and the thickness.", "Layers, chains or molecules can stay where the learned potential left them, with forces under the limit, so the outer atoms' moves are unsure.", "The cut isn't flat, but goes round some atoms.", "The cut breaks no bond between nearest neighbours.", "The slab's two sides differ, so its energy and stress are their means, and any pair of numbers is in the order of the terminations.", "The slab is bare and stoichiometric. A learned potential (PET-OMat) chose its cut and starting positions, from which r²SCAN+rVV10 relaxed it, with its middle held. A reconstruction may have been missed, and no other thickness was tried.", "The values leave out spin–orbit coupling."], "values": {"mean_surface_energy_J_per_m2": 0.25, "work_function_eV": [4.83, 4.85], "mean_tensile_surface_stress_averaged_over_directions_N_per_m": 0.2, "outer_atoms_move_out_from_slab_middle_A": [{"S": 0.07}, {"S": -0.07}]}, "structure": {"cell": {"a": 7.527, "b": 3.557, "c": 10.541, "beta": 89.38}, "sites": [["Ge", "2e", 0.0119, 0.25, 0.3651], ["Ge", "2e", 0.3509, 0.25, 0.0454], ["Sb", "2e", 0.2534, 0.25, 0.7843], ["S", "2e", 0.522, 0.25, 0.2599], ["S", "2e", 0.8292, 0.25, 0.8974], ["S", "2e", 0.8137, 0.25, 0.5449]], "relaxed_in": "r²SCAN+rVV10", "starting_structure": "a calculated one from the Alexandria database", "slab": {"atoms": 24, "thickness_A": 15.1, "surface_cell": {"a": 3.56, "b": 10.54, "gamma": 90.0}}}, "ground_state": {"method": "r²SCAN+rVV10", "program": "dft", "energy_above_hull_meV_per_atom": 120, "magnetic_order": "none"}, "notes_on_the_results": {"notes": ["Another cut of this face gives 0.3 J/m²."]}, "run_times": {"this_property": ["The learned potential PET-OMat, first guess at the structure, which DFT may not use (12 atoms): 15 s on 4 vCPUs (AMD EPYC).", "The learned potential PET-OMat, screening and relaxations of candidate slabs, 3 runs (at most 112 atoms): from 44 s (1 face) to 4.7 min (13 faces) on 16 vCPUs (AMD EPYC), summing to 6.4 min.", "r²SCAN+rVV10 relaxation in a fixed cell, 4 runs (cell with vacuum): from 32 s (12 atoms, 55 k-points, 5 steps) to 2.0 min (24 atoms, 44 k-points, 8 steps) on 16 vCPUs (Intel Xeon), summing to 4.5 min.", "r²SCAN+rVV10 single point, 7 runs: from 14 s (12 atoms, 864 k-points) to 64 s (24 atoms, 96 k-points, cell with vacuum) on 16 vCPUs, summing to 3.9 min.", "Together these used 3.9 vCPU-hours.", "These runs were for 4 cuts of its faces together."]}}